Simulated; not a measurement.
{"formula": "Ba8Cu3In4N5", "space_group": "Immm", "property": "optical response and colour of a metal", "method": {"name": "r²SCAN+rVV10", "program": "dft", "known_error": "In our tests on 21 metals, its reflectance near 633 nm missed the measured one by 4 percentage points in the median, but by 19 to 28 in copper, TiN and AuAl₂, and in an earlier test by 38 in VN."}, "notes": ["The spectrum is that of independent particles, without local fields or spin–orbit coupling. The free electrons' damping isn't calculated, but taken as 0.1 eV. The transitions between bands are smeared by 0.1 eV, and their lifetimes, which would smooth peaks and dips, are left out.", "A reflectance is a flat surface's at normal incidence, and the colour is that of its mirror reflection in daylight. They and ε are means over polarisations. The film is free-standing and has that mean ε, and the sunlight is AM1.5G. The sphere is far smaller than the wavelength, and a value for a range is a mean over photon energy.", "The lowest plasmon is taken as the first energy at which ε₁ rises through zero with an ε₂ under 2, or under 5 if that zero is sharp. The strongest peak of energy loss can lie far higher. Over 8 eV ε₁ often grazes zero, so the plasmon can be many eV wide, and another zero could have counted. Its energy hasn't been tested against measurement."], "caution": "Some of these results are doubtful; see the notes after them.", "structure": {"cell": {"a": 3.929, "b": 12.597, "c": 20.079}, "sites": [["Ba", "8l", 0, 0.3433, 0.403], ["Ba", "8l", 0, 0.3552, 0.2082], ["Cu", "2a", 0, 0, 0], ["Cu", "4i", 0, 0, 0.1923], ["In", "4g", 0, 0.3636, 0], ["In", "4i", 0, 0, 0.4196], ["N", "2b", 0, 0.5, 0.5], ["N", "8l", 0, 0.1475, 0.1948]], "relaxed_in": "r²SCAN+rVV10", "starting_structure": "a calculated one from the Open Quantum Materials Database"}, "values": {"unscreened_plasma_energy_of_free_electrons_eV": 2.25, "least_unscreened_plasma_energy_over_polarisations_eV": 0.63, "polarisation_of_plasmon_and_onset": "along a", "lowest_plasmon_eV": 8.82, "interband_onset_eV": null, "reflectance_percent": {"450 nm": 39, "550 nm": 41, "633 nm": 40, "650 nm": 41}, "permittivity_at_633_nm": {"ε1": 7.1, "ε2": 11}, "interband_ε2": {"0.5 eV": 10, "0.75 eV": 5.0, "1 eV": 5.8, "1.25 eV": 8.5, "1.5 eV": 11, "2 eV": 10, "3 eV": 11, "5 eV": 4.8}, "colour_CIELAB": {"L*": 69, "a*": -1, "b*": 1, "C*": 2}, "sunlight_absorbed_by_an_opaque_piece_percent": 59, "daylight_through_a_10_nm_film_percent": 36, "width_of_hyperbolic_range_eV": 0.59, "absorption_of_a_small_sphere_in_water_um2_per_um3": {"400 to 700 nm": 15, "700 to 1350 nm": 5.6}, "mean_interband_ε2_from_800_to_2500_nm": 7.6}, "ground_state": {"method": "r²SCAN+rVV10", "program": "dft", "energy_above_hull_meV_per_atom": 4, "magnetic_order": "none"}, "notes_on_the_results": {"notes": ["The free electrons' plasma energy is 2.25 eV (3.7 along a, 0.6 along b and 1.0 along c). The plasmon is given for light polarised along a, where the crystal conducts best. That polarisation's ε₁ first rises through zero at 1.08 eV, but with an ε₂ of 7.4 that is too damped to count as a plasmon. The lowest zero that is sharp, or has little loss, is the plasmon at 8.82 eV.", "Up to 8 eV, the mean ε₂ of the transitions between bands has a local peak of 12 at 2.3 eV. For light polarised along a, the ε₂ of the transitions between bands is already over 1 at 0.3 eV, the lowest energy that is looked at, so no onset is given. A clear window, in which it stays under 1 just above the plasmon, is looked for only where the plasmon lies under 5 eV.", "At 633 nm, depending on the polarisation, it reflects 42% along a, 38% along b and 38% along c, a contrast of 4 points.", "The absorption of a small sphere of it in water has no strong, clear peak between 0.5 and 5 eV, but rises to 93 μm² per μm³ by 5 eV. The sphere's plasmon needs ε₁ near −3.5 and a small ε₂.", "From 0.3 eV, the lowest energy that is looked at, to 0.89 eV the crystal is hyperbolic: ε₁ is negative for one polarisation and positive for another, and in both larger in size than ε₂. The loss matters least at 0.76 eV, where ε is −18 + 8.3i along a, 12 + 4.8i along b and 13 + 4.5i along c. Its upper end is set by the negative ε₁, and just beyond it ε is −6.2 + 6.5i along a.", "Its free electrons move almost only along one direction. Such a metal often opens a gap by a Peierls distortion, which needs a larger cell or less symmetry than the relaxation allows."]}, "run_times": {"this_property": ["r²SCAN+rVV10 single point with independent-particle optics (20 atoms, 144 k-points, 285 bands, k·p interpolation between the k-points): 1.8 min on 16 vCPUs (AMD EPYC)."]}}